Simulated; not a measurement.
{"formula": "BaSr2GaO4F", "space_group": "I4/mcm", "property": "point defect", "of": {"defect": "Cl on O's site"}, "method": {"name": "HSE06 supercell at one k-point, with the atoms held where r²SCAN left them after a search in PBEsol, and corrected for its size", "program": "VASP 6.6.1, with our DFT code for the band gap and the permittivities, and pydefect 0.10.1 for the correction", "known_error": "Twenty donors' levels were 0.13 eV from measured ones on average, but the eight deeper than 0.1 eV were 0.3 off and the worst 1.2."}, "notes": ["Charges from +1 to −1 were calculated, in a supercell of 72 atoms whose images lie 9.8 Å apart. There, at one mean-value k-point, away from Γ, VASP relaxed ten defect structures with PBEsol, and then, with r²SCAN, the best at each charge that the defect held. A relaxation stops, often at its first step in the second functional, once it is predicted to gain under 4 meV more in the first or 8 meV in the second, and that gain is counted. One that runs out of steps may have up to 50 meV left. The size correction (after Kumagai and Oba) uses a static permittivity of 13.5 to 14.7 by axis.", "Only the nearest neighbours are listed, so longer bonds may be left out.", "The remaining notes are on the crystal's structure and ground state.", "The gap in r²SCAN is typically 20 to 30% too narrow, by our tests."], "caution": "Some of these results are doubtful; see the notes after them.", "values": {"host_band_gap_eV": 5.73, "stable_charges": [1, -1], "further_charges_may_be_stable": true, "transition_levels": [{"charges": "+1/-1", "above_valence_band_eV": 4.99, "below_conduction_band_eV": 0.74}]}, "structure": {"cell": {"a": 6.904, "c": 11.427}, "sites": [["Ba", "4a", 0, 0, 0.25], ["Sr", "8h", 0.1676, 0.6676, 0], ["Ga", "4b", 0, 0.5, 0.25], ["O", "16l", 0.1432, 0.6432, 0.3577], ["F", "4c", 0, 0, 0]], "relaxed_in": "r²SCAN", "starting_structure": "a calculated one from the Materials Cloud three-dimensional crystals database, as copied in the data set Massive Atomic Diversity"}, "ground_state": {"method": "r²SCAN", "program": "our DFT code", "energy_above_hull_meV_per_atom": 0, "magnetic_order": "none"}, "notes_on_the_results": {"notes": ["VASP then ran HSE06 on three of the defect's structures and on the perfect cell, with the atoms held. Those are the states that were stable in r²SCAN or might become so, and the hybrid hasn't tested any other charge. The valence-band top is the perfect cell's highest level, moved by r²SCAN's step from its k-point to the true top, and the gap of 5.7 eV is HSE06's by our DFT code.", "As the Fermi level rises through the gap, the defect's charge goes from +1 to −1. (+1/−1) lies 4.99 eV above the valence-band top and 0.74 eV below the conduction-band bottom. It takes more than one electron at once, but there the charge 0 lies 0.08 eV higher, so near that a negative U isn't shown.", "Counting from the valence-band top, the study from r²SCAN's energies, in the same gap, has (+1/0) at 4.40 eV; (0/−1) unsettled at 5.48 eV. That study's energy at a charge of 0 isn't plain r²SCAN's, whose self-interaction tends to spread a carrier. The trapped electron's energy is taken from its orbital, as calculated in the same structure without that carrier. Not all of that study's levels are settled.", "At a charge of +1, it has 1 Ga at 2.31 Å, 3 Sr at 2.73 to 2.99 Å and 2 Ba at 3.01 Å, where O had 1 Ga at 1.86 Å, 3 Sr at 2.46 to 2.70 Å and 2 Ba at 2.93 Å, and lies 0.3 Å off the site. At a charge of −1, it has 1 Ga at 2.63 Å, 3 Sr at 2.67 to 2.90 Å, 4 O at 2.87 to 3.13 Å, 2 Ba at 2.98 Å and 2 F at 3.14 Å, where O had 1 Ga at 1.86 Å, 3 Sr at 2.46 to 2.70 Å, 4 O at 2.80 to 3.23 Å, 2 Ba at 2.93 Å and 2 F at 3.11 Å, and one Ga atom has moved 0.7 Å away from the defect's site.", "With self-interaction taken out, the study in r²SCAN traps an electron 1.33 eV from the conduction-band bottom, at a charge of 0. Methods can differ by half an eV or more on such a carrier, even on one structure.", "HSE06 often makes so wide a gap too narrow, by a few tenths of an eV or, in the widest, by over 2 eV, so levels may lie further from one edge or both than is given, and one just inside the true gap may be missed."]}, "run_times": {"this_property": ["Our DFT code, r²SCAN single point (18 atoms, 32 k-points): 5 s on 4 vCPUs (Intel Xeon 6975P-C).", "Our DFT code, HSE06 single point with band energies (18 atoms, 3×3×3 k-mesh, bands at 1 k-point): 40 s on 16 vCPUs (AMD EPYC).", "Our DFT code, r²SCAN single point with band energies (18 atoms, 75 k-points, bands at 4 k-points): 12 s on 4 vCPUs (AMD EPYC).", "Our DFT code, r²SCAN DFPT Γ-point phonons, permittivity and Born charges with their ground state (18 atoms, 32 k-points, further k-points of its own for the field's response): 28 s on 16 vCPUs (AMD EPYC).", "pydefect, finite-size charge corrections, 16 runs: 2 to 3 s each on 4 vCPUs, summing to 35 s.", "Its runs, timed or not, include those on the perfect crystal, and the semilocal search for the defect's structures."]}}